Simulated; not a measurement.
{"material": "A monolayer of NbOBr₂, of NbOI₂'s type, at −2% strain along y (with x held)", "series": ["A monolayer of NbOBr₂: the strain along y (with x held) changes"], "method": "Plane-wave PAW DFT in VASP, with static nuclei and a dipole correction, for a free-standing layer. It's relaxed in r²SCAN+rVV10 at 700 eV and 8×6 k-points, and everything is relaxed again in each of r²SCAN, PBEsol and LDA. The strain is from each method's own relaxed lattice (positive is tensile), and is held. No larger cell was tried, so an antipolar or other form could lie lower. HSE06 gives single points on the r²SCAN+rVV10 structures, at 450 eV and 6×4 k-points. Levels are generalised Kohn–Sham ones, on the mesh and the lines of symmetry, or for HSE06 on its mesh and at the main method's edges and valleys. Spin–orbit coupling is left out unless it's named, and starts with spin were tried in r²SCAN+rVV10. The layer's type of structure is assumed, and it may never have been made in that form. The polar form is tested by shaking it and relaxing it again without symmetry, in one cell. A reversal is the same in every cell, on the polar form's lattice. Its path is a climbing-image elastic band without symmetry, by way of the lowest of several forms that lie midway between the polarities. Any other of those that lies under that band's top gets a band too, and the lowest top, to within 1%, is the barrier. It's tested for a lower way beside it, by its curvatures or, if it's a midway form, by a shake. HSE06's barrier is only the highest of its energies at the summits and wells of r²SCAN+rVV10's path, and not its own saddle's. Real layers switch by nuclei and moving walls, so the barrier gives no coercive field or Curie temperature. The FFT grids are set by hand, so that compared runs share them, and VASP warns wherever one is under its accurate size.", "definitions": "The layer has metal–oxygen chains along x, which halogens bridge along y, in a rectangular cell of 8 atoms. Its polar shift is the metals' along x, from midway between their oxygens. The pairing is the difference between the long and short metal–metal distances along y. The polarisation is the dipole per area, from Berry phases on the straight way from no shift, and the effective charge is a metal's share of that dipole over the shift. The barrier is the top of the path over the polar form, with that form's lattice held.", "known_errors": ["Against measurements, r²SCAN+rVV10's mean absolute error, as a share of their mean, is 0.4% for lattice constants (16 values; 8% in changes between like cases, with 15 of 16 the right way; mark met); 21% for polar displacements in the types of NbOI₂ and CuInP₂S₆ (8 values, mostly too low; 33% in changes between like cases, with 5 of 5 the right way; mark missed); 5% for the metals' pairing in NbOI₂'s type (3 values, mostly too high; 16% in changes between like cases, with 3 of 3 the right way; mark met); and it's right on whether one cell is polar, antipolar or centred for 17 of 17 compounds (mark met). The marks are our own, and were set beforehand. Nearly all those measurements are of bulk crystals, and some at room temperature. They don't include the lattices of SnS, SnSe, GeS or GeSe, on which the methods differ far more.", "Polarisations and barriers weren't checked against measurements. In an early sample of these monolayers, r²SCAN+rVV10's barriers differ from the RPA's by 4.6% (4 cases, mostly above, and 8% at worst). A barrier depends steeply on the lattice. Repeats with other shakes and four times the search found no lower form, and moved the relaxed barriers by up to 0.2 meV a cell in SnS, GeSe and In₂Se₃, and 2.5 meV (0.9%) in CuInP₂S₆.", "In an early sample, Quantum ESPRESSO differs from VASP by 0.1% (2 cases, mostly below, and 0.8% at worst) in the polarisation, and 3.0% (2 cases, and 47% at worst) in the barrier. Each such percentage is the sum of the differences' sizes over the sum of the values'. A later case can differ by more than the sample's worst.", "Band edges and gaps weren't checked against measurements. These methods' gaps, HSE06's included, are usually under a free layer's quasiparticle gap."], "verdict": {"r²SCAN+rVV10": "The polar form is a local minimum.", "r²SCAN": "The polar form is a local minimum.", "PBEsol": "The polar form is a local minimum.", "LDA": "It has no polar well of 0.1 meV a cell or more.", "methods_agree_on_whether_it_has_a_stable_polar_form": "no"}, "form_relaxed_from_a_polar_start": {"r²SCAN+rVV10": {"lattice_A": [3.869, 6.859], "thickness_A": 4.23, "polar_shift_A": 0.113, "pairing_A": 0.937}, "r²SCAN": {"lattice_A": [3.885, 6.892], "thickness_A": 4.23, "polar_shift_A": 0.13, "pairing_A": 0.95}, "PBEsol": {"lattice_A": [3.864, 6.826], "thickness_A": 4.19, "polar_shift_A": 0.102, "pairing_A": 0.905}, "LDA": {"lattice_A": [3.814, 6.765], "thickness_A": 4.17, "polar_shift_A": 0.015, "pairing_A": 0.885}, "r²SCAN+rVV10_bonds_A": ["Nb: 1 O at 1.82, 1 O at 2.05, 2 Br at 2.58, 2 Br at 2.67"], "tension_along_x_and_y_N_per_m": {"r²SCAN+rVV10": [-0.06, -1.53], "r²SCAN": [-0.09, -1.52], "PBEsol": [-0.08, -1.38], "LDA": [-0.05, -1.4]}, "polarisation_pC_per_m": {"r²SCAN+rVV10": 134.0, "r²SCAN": 150.0, "PBEsol": 126.0, "HSE06": 130.0}, "effective_charge_e": {"r²SCAN+rVV10": 9.8, "r²SCAN": 9.6, "PBEsol": 10.2, "HSE06": 9.6}, "gap_eV": {"r²SCAN+rVV10": 1.158, "r²SCAN": 1.191, "PBEsol": 0.803, "PBEsol with spin–orbit coupling": 0.799, "LDA": 0.682, "HSE06": 1.884}, "valence_and_conduction_edges_against_the_vacuum_above_eV": {"r²SCAN+rVV10": [-6.027, -4.869], "r²SCAN": [-6.016, -4.825], "PBEsol": [-5.643, -4.84], "PBEsol with spin–orbit coupling": [-5.635, -4.836], "LDA": [-5.832, -5.15], "HSE06": [-6.473, -4.59]}, "their_places": {"r²SCAN+rVV10": ["0.58 of the way from X to S", "Y"], "PBEsol with spin–orbit coupling": ["S", "Y"], "HSE06": ["0.58 of the way from X to S", "Y"]}}, "other_forms'_energies_on_that_lattice_meV_per_cell": {"with no polar shift": {"r²SCAN+rVV10": 30.61, "r²SCAN": 50.18, "PBEsol": 21.04, "LDA": 0.01, "HSE06": 68.1}, "with the cell's two metals shifted opposite ways": {"r²SCAN+rVV10": 8.51, "r²SCAN": 10.32, "PBEsol": 7.1, "LDA": "relaxes to no shift"}}, "reversal_with_the_lattice_held": {"barrier_meV_per_cell": {"r²SCAN+rVV10": 17.53, "r²SCAN": 27.48, "PBEsol": 12.47, "HSE06": 37.16}, "methods_agree_that_the_top_is_above_the_polar_form": "yes", "route": {"r²SCAN+rVV10": "By the form with the cell's two metals shifted opposite ways, with a top on each side of that.", "r²SCAN": "By the form with the cell's two metals shifted opposite ways, with a top on each side of that.", "PBEsol": "By the form with the cell's two metals shifted opposite ways, with a top on each side of that."}, "r²SCAN+rVV10_path": {"note": "The second half is the first one's image.", "distance_over_all_atoms_A": [0.0, 0.04, 0.09, 0.14, 0.2, 0.25], "energy_meV_per_cell": [0.0, 3.3, 11.2, 17.5, 11.5, 8.5], "polar_shift_A": [0.11, 0.1, 0.08, 0.05, 0.01, 0.0], "bonds_at_the_top_A": ["Nb: 1 O at 1.83, 1 O at 2.04, 2 Br at 2.58, 1 Br at 2.66, 1 Br at 2.67", "Nb: 1 O at 1.93, 1 O at 1.94, 1 Br at 2.58, 1 Br at 2.59, 2 Br at 2.66"], "largest_force_left_at_the_top_eV_per_A": 0.018}}, "r²SCAN+rVV10_structure_relaxed_from_a_polar_start": {"cell_A": [[3.8692, 0.0, 0.0], [0.0, 6.8588, 0.0], [0.0, 0.0, 19.0]], "fractional_positions": {"Nb": "0.0388 0.7841 0.5000; 0.0388 0.2159 0.5000", "O": "0.5097 0.7765 0.5000; 0.5097 0.2235 0.5000", "Br": "0.0047 0.0000 0.6113; 0.0047 0.0000 0.3887; 0.9977 0.5000 0.5953; 0.9977 0.5000 0.4047"}}, "run_times": ["r²SCAN+rVV10 relaxation in VASP, 5 runs (8 atoms): 482 to 1,854 s each on 16 vCPUs (AMD EPYC).", "r²SCAN+rVV10 single point and bands in VASP (8 atoms): 537 s on 32 vCPUs (AMD EPYC).", "r²SCAN+rVV10 relaxation in VASP, 4 runs (8 atoms): 355 to 1,892 s each on 32 vCPUs (AMD EPYC, Intel Xeon).", "r²SCAN+rVV10 elastic band in VASP, 4 runs (8 atoms): 1,970 to 3,333 s each on 32 vCPUs (AMD EPYC, Intel Xeon).", "r²SCAN+rVV10 Berry phases in VASP (8 atoms): 2,326 s on 32 vCPUs (AMD EPYC).", "r²SCAN relaxation in VASP, 3 runs (8 atoms): 572 to 1,747 s each on 16 vCPUs (AMD EPYC).", "r²SCAN single point and bands in VASP (8 atoms): 359 s on 32 vCPUs (AMD EPYC).", "r²SCAN relaxation in VASP, 3 runs (8 atoms): 443 to 1,327 s each on 32 vCPUs (AMD EPYC, Intel Xeon).", "r²SCAN elastic band in VASP, 3 runs (8 atoms): 1,930 to 3,760 s each on 32 vCPUs (AMD EPYC).", "r²SCAN Berry phases in VASP (8 atoms): 1,118 s on 32 vCPUs (Intel Xeon).", "PBEsol relaxation in VASP, 6 runs (8 atoms): 263 to 1,428 s each on 16 vCPUs (AMD EPYC, Intel Xeon).", "PBEsol single point and bands in VASP (8 atoms): 238 s on 32 vCPUs (Intel Xeon).", "PBEsol single point and bands with spin–orbit coupling in VASP (8 atoms): 1,187 s on 32 vCPUs (Intel Xeon).", "PBEsol elastic band in VASP, 2 runs (8 atoms): 1,947 to 2,614 s each on 32 vCPUs (AMD EPYC).", "PBEsol Berry phases in VASP (8 atoms): 629 s on 32 vCPUs (AMD EPYC).", "LDA relaxation in VASP, 5 runs (8 atoms): 161 to 1,630 s each on 16 vCPUs (AMD EPYC).", "LDA single point and bands in VASP (8 atoms): 207 s on 32 vCPUs (AMD EPYC).", "HSE06 single point in VASP, 4 runs (8 atoms): 1,114 to 1,727 s each on 32 vCPUs (AMD EPYC, Intel Xeon).", "r²SCAN+rVV10 single points with spin in VASP (8 atoms): 1,080 s on 32 vCPUs (AMD EPYC).", "r²SCAN+rVV10 single points with spin in VASP (8 atoms): 2,017 s on 16 vCPUs (Intel Xeon).", "HSE06 Berry phases in VASP (8 atoms): 1,624 s on 16 vCPUs (AMD EPYC)."]}